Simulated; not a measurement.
{"formula": "SrSnSe2", "space_group": "Cm", "property": "piezoelectric response", "method": {"name": "r²SCAN+rVV10, from the Berry phases and stresses of strained cells, the Born charges and the vibrations at Γ, at 0 K, with the response to a field in r²SCAN", "program": "dft", "known_error": "In our tests of r²SCAN on three crystals like wurtzite, d₃₃ was 2 to 20% from the measured one, and a soft crystal's coefficients, or those whose electrons' and atoms' parts largely cancel, can be much further off."}, "notes": ["The values leave out spin–orbit coupling."], "caution": "The crystal's structure or ground state is in some doubt; see the notes after the results.", "structure": {"cell": {"a": 6.189, "b": 6.137, "c": 6.192, "beta": 89.62}, "sites": [["Sr", "2a", 0, 0, 0], ["Sn", "2a", 0.4827, 0, 0.5201], ["Se", "2a", 0.0305, 0, 0.5023], ["Se", "2a", 0.4986, 0, 0.9703]], "relaxed_in": "r²SCAN+rVV10", "starting_structure": "a calculated one from the Alexandria database"}, "values": {"largest_longitudinal_e_C_per_m2": null, "largest_longitudinal_d_pC_per_N": null, "largest_shear_d_pC_per_N": null, "size_of_hydrostatic_d_pC_per_N": null, "largest_longitudinal_g_mV_m_per_N": null, "largest_thickness_coupling_k2_percent": null, "largest_shear_thickness_coupling_k2_percent": null, "largest_clamped_film_e31f_C_per_m2": null, "largest_harvesting_figure_GPa": null, "e_C_per_m2": null, "d_pC_per_N": null}, "ground_state": {"method": "r²SCAN+rVV10", "program": "dft", "energy_above_hull_meV_per_atom": 18, "magnetic_order": "none"}, "notes_on_the_results": {"notes": ["No reliable coefficients were found. A vibration at Γ is imaginary, at 29i cm⁻¹, so in r²SCAN+rVV10 the crystal would distort, unless zero-point motion or heat holds it. The response to a strain is given only at a minimum. That vibration's kinetic energy is 64% Se and 36% Sn. Moving the atoms along the vibration at 29i cm⁻¹ would lower the space group to P1.", "The remaining notes are on the crystal's structure and ground state.", "At its size, the gap in r²SCAN+rVV10 is typically 20 to 40% too narrow, by our tests, and can be under half the real one."]}, "run_times": {"this_property": ["r²SCAN+rVV10 finite-difference Γ-point phonons with their ground state, 2 runs (4 atoms): 42 s (300 k-points) and 2.8 min (1,280 k-points) on 16 vCPUs (AMD EPYC).", "r²SCAN DFPT permittivity and Born charges with their ground state (4 atoms, 300 k-points, 2,025-point k-mesh for the density and further k-points of its own for the field's response): 2.5 min on 16 vCPUs (AMD EPYC).", "Together these used 96 vCPU-minutes."]}}